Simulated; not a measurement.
{"formula": "KInTe2", "space_group": "I4/mcm", "property": "surface energy and band edges", "of": {"face": "(2 1 1)", "termination": "KIn, with Te at 0.25 Å beneath it as cut"}, "method": {"name": "r²SCAN+rVV10 on a slab, with HSE06 for the band edges that are marked so", "program": "dft", "known_error": "In our tests on ten faces, ionisation energies were on average 0.4 eV off in HSE06 and 0.8 in r²SCAN, and up to 1.1 and 1.7 too low (MgO), and seven faces' affinities 0.3 and 0.4 eV off on average, and up to 0.9 and 1.2; the surface energy is untested."}, "notes": ["The cut breaks 10.0 K–Te (3.66 Å) and 2.5 In–Te (2.83 Å) bonds per nm², for the two new faces together.", "The slab is bare and stoichiometric. A learned potential (PET-OMat) chose its cut and starting positions, from which r²SCAN+rVV10 relaxed it, with its middle held. A reconstruction may have been missed.", "The remaining notes are on the crystal's structure and ground state.", "The gap in r²SCAN+rVV10 is typically 20 to 30% too narrow, by our tests.", "With spin–orbit coupling a gap in r²SCAN+rVV10 is usually too narrow, so it needn't be nearer the real one than the gap without."], "structure": {"cell": {"a": 8.603, "c": 7.329}, "sites": [["K", "4a", 0, 0, 0.25], ["In", "4b", 0, 0.5, 0.25], ["Te", "8h", 0.1769, 0.6769, 0]], "relaxed_in": "r²SCAN+rVV10", "starting_structure": "a measured one from the Crystallography Open Database", "slab": {"atoms": 48, "thickness_A": 20.4, "surface_cell": {"a": 7.1, "b": 11.3, "gamma": 97.3}}}, "values": {"surface_energy_J_per_m2": 0.37, "ionisation_energy_eV": 4.82, "electron_affinity_eV": 3.52, "ionisation_energy_hse06_eV": 5.04, "electron_affinity_hse06_eV": 3.31, "gap_at_face_eV": 1.31, "tensile_surface_stress_averaged_over_directions_N_per_m": 0.0, "outer_atoms_move_out_from_slab_middle_A": {"K": -0.03, "In": -0.7}}, "ground_state": {"method": "r²SCAN+rVV10", "program": "dft", "energy_above_hull_meV_per_atom": 0, "magnetic_order": "none"}, "notes_on_the_results": {"notes": ["The values leave out spin–orbit coupling, which takes the crystal's gap from 1.31 to 1.19 eV, and can move both band edges."]}, "run_times": {"this_property": ["The learned potential PET-OMat, first guess at the structure, which DFT may not use (8 atoms): 8 s on 4 vCPUs (Intel Xeon).", "The learned potential PET-OMat, screening and relaxations of candidate slabs, 3 runs (at most 128 atoms): from 27 s (1 face) to 5.9 min (12 faces) on 16 vCPUs, summing to 7.8 min.", "r²SCAN+rVV10 relaxation in a fixed cell, 2 runs (24 atoms, cell with vacuum): 42 s (6 k-points, 4 steps) and 59 s (9 k-points, 5 steps) on 4 vCPUs (Intel Xeon 6975P-C).", "r²SCAN+rVV10 single point, 5 runs: from 7 s (8 atoms, 54 k-points) to 38 s (24 atoms, 9 k-points, cell with vacuum) on 4 vCPUs (Intel Xeon), summing to 1.8 min.", "r²SCAN+rVV10 relaxation in a fixed cell, 4 runs (cell with vacuum): from 21 s (32 atoms, 9 k-points, 2 steps) to 59 s (48 atoms, 6 k-points, 5 steps) on 16 vCPUs (Intel Xeon), summing to 2.6 min.", "r²SCAN+rVV10 single point, 5 runs (cell with vacuum): from 9 s (32 atoms, 9 k-points) to 30 s (48 atoms, 6 k-points) on 16 vCPUs, summing to 94 s.", "r²SCAN+rVV10 single point, 2 runs (24 atoms, 4 k-points, cell with vacuum): 30 to 33 s each on 4 vCPUs (Intel Xeon).", "r²SCAN+rVV10 single point with band energies, 3 runs (cell with vacuum): from 30 s (32 atoms, 9 k-points, bands at 20 k-points) to 1.7 min (48 atoms, 6 k-points, bands at 17 k-points) on 16 vCPUs (Intel Xeon), summing to 3.2 min.", "r²SCAN+rVV10 single point with band energies, 2 runs (8 atoms, bands at 1 k-point): 4 s (3×3×3 k-mesh) and 5 s (4×4×4 k-mesh) on 4 vCPUs (Intel Xeon).", "HSE06 single point with band energies (8 atoms, 4×4×4 k-mesh, bands at 5 k-points): 29 s on 16 vCPUs (Intel Xeon).", "HSE06 single point, 3 runs (4 k-points, cell with vacuum): from 39 s (24 atoms) to 93 s (32 atoms) on 16 vCPUs (Intel Xeon), summing to 3.5 min.", "Together these used 5.4 vCPU-hours.", "These runs were for 3 cuts of its faces together."]}}